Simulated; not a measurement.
{"formula": "Rb3Sr(BO3)2", "space_group": "P-3m1", "property": "orbital make-up of the electronic states", "method": {"name": "r²SCAN, with Löwdin's projections of the states", "program": "our DFT code", "known_error": "In our tests on 61 crystals, our DFT code and VASP agreed within 0.05 eV on a centre and 1 point on a share nine times in ten, but another choice of orbitals often changes a share by 10 to 60% of itself, and typically moves a centre by 0.1 eV, or by 0.3 for an early metal's d and 0.7 for a metal's p."}, "notes": ["Our DFT code projects the states on free atoms' orbitals, made orthogonal by Löwdin's method, and our own script averages over energy, so counts and shares are approximate.", "A shell's centre is the mean energy of the middle 80% of its filled states, over all its element's atoms, and its marks are the means around their 10% and 90% points. Its count includes its share of the bonds, so a formally empty shell has one too.", "What a shell has below the lowest energy that is counted, as in the 2s bands of N, O and F, is left out, so its count can be short.", "Energies are from the Fermi level, and states are counted down to −12 eV, or −17 for Rb 4p. A shell may have gaps between its marks, so its centre is a mean and needn't be a level. Weight in a distant band can pull a mark far out, and the centre too.", "Densities of states are of both spins, and are converged to about 5%, except beside narrow peaks and in dips. Those at the Fermi level are averaged over about 0.1 eV, so beside a steep edge they take in its tail.", "The empty d shell of Rb isn't projected on, though those of Ca, Sr and Ba are. So the other atoms' figures take in part of that weight, and can read up to about a fifth higher than they would beside one of those three.", "The rest of the states lies in shells that aren't named, such as most elements' outer s, or in no orbital, as between the atoms. Most metals' empty p shells aren't projected on, so their neighbours' counts and shares take in part of that weight.", "The empty d shell of Sr is projected on for the shares, and not for the counts.", "The d shell of Sr is wide enough to take in part of the neighbours' states, so its weight at the Fermi level can be too high.", "These states are calculated without spin–orbit coupling, which would split Rb 4p.", "The remaining notes are on the crystal's structure and ground state.", "r²SCAN can give a metal moments that are too large, or that the real one lacks, and can choose the wrong order."], "caution": "The crystal's structure or ground state is in some doubt; see the notes after the results.", "structure": {"cell": {"a": 5.861, "c": 7.133}, "sites": [["Rb", "1a", 0, 0, 0], ["Rb", "2d", "1/3", "2/3", 0.2679], ["Sr", "1b", 0, 0, 0.5], ["B", "2d", "1/3", "2/3", 0.7121], ["O", "6i", 0.1979, 0.8021, 0.7102]], "relaxed_in": "r²SCAN", "starting_structure": "a calculated one from the Alexandria database"}, "values": {"filled_shells": {"Rb 4p": {"electrons_per_atom": 6.0, "centre_eV": -9.89, "lower_mark_eV": -10.1, "upper_mark_eV": -9.7}, "B 2p": {"electrons_per_atom": 1.1, "centre_eV": -3.95, "lower_mark_eV": -4.7, "upper_mark_eV": -3.6}, "O 2p": {"electrons_per_atom": 5.0, "centre_eV": -2.43, "lower_mark_eV": -5.0, "upper_mark_eV": -0.8}}, "states_at_the_fermi_level_per_eV_per_atom": 0.46, "mean_states_per_eV_per_atom_in_ranges_from_the_fermi_level": {"−1.5 to 0 eV": 0.76, "−0.3 to 0 eV": 0.28, "0 to 0.3 eV": 0.27, "0 to 1.5 eV": 0.055}, "shares_at_the_fermi_level_percent": {"O 2p": 95, "Sr 4d": 2, "the rest": 3}, "states_at_the_fermi_level_per_eV_per_atom_of_its_element": {"Sr 4d": 0.1, "B 2p": 0.002, "O 2p": 0.88}}, "ground_state": {"method": "r²SCAN", "program": "our DFT code", "energy_above_hull_meV_per_atom": 29, "magnetic_order": "ferromagnetic", "kind_of_order_is_decided_in_this_method": false}, "notes_on_the_results": {"notes": ["Within 1.5 eV of the Fermi level the density of states, per eV and atom and averaged over about 0.1 eV, is highest (1.95) at −1.35 eV. It stays above half of that from −1.63 to −0.98 eV, which reaches beyond those 1.5 eV. Within 1.5 eV of the Fermi level it is lowest (0.000) at the upper end of that range.", "The remaining notes are on the crystal's structure and ground state.", "The magnetic order is undecided, since a rougher run with opposed spins, which are slight within the atomic spheres, ended near or below parallel spins and wasn't followed up.", "The ground state's Fermi level lies about 0.2 eV above a gap of about 0.3 eV, with 1 electron between them for every 12 atoms, and about 0.3 eV below a gap of about 3.3 eV, with 1 hole between them for every 12 atoms. The crystal's carriers and moments are those of holes in its anions' p bands. A functional without exact exchange spreads such holes too far, and so can a hybrid on the same symmetric structure. A real crystal would probably trap them, on single anions or in bonds between two, and not be a magnetic metal."]}, "run_times": {"this_property": ["Our DFT code, r²SCAN single point with density of states, 2 runs (12 atoms, 245 k-points, 1,521-point k-mesh for the density of states, spin-polarised): 53 to 54 s each on 16 vCPUs (Intel Xeon).", "Of these, the runs added for the analysis of the shells (methods run: r²SCAN) used 14 vCPU-minutes.", "Of these, the runs added for the analysis of the Fermi level (methods run: r²SCAN) used 14 vCPU-minutes.", "A calculation may also rest on runs that weren't added for it."]}}